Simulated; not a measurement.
{"formula": "Sc4IrAl3", "space_group": "Pmmm", "property": "plasma frequency and Fermi velocity", "method": {"name": "r²SCAN", "program": "The DFT code and BoltzTraP2 26.3.1", "known_error": "In our tests on 28 metals, its plasma frequencies missed the measured ones by 13% in the median and were mostly too high, most of all in the magnets Fe and FeSn, at 1.7 and 2.6 times the measured."}, "notes": ["BoltzTraP2 interpolated the bands from 231 irreducible k-points. The sums over the Fermi surface are at 300 K, without spin–orbit coupling. The plasma frequency is Drude's, unscreened. All electrons are taken to have one mean free path λ, which isn't calculated. Correlations that make electrons heavier are left out."], "values": {"plasma_frequency_eV": 2.94, "rms_fermi_velocity_1e5_m_per_s": 4.63, "resistivity_times_mean_free_path_1e-16_ohm_m2": 27.6, "lowest_plasma_frequency_eV": 1.92, "highest_plasma_frequency_eV": 4.05, "resistivity_times_mean_free_path_along_best_axis_1e-16_ohm_m2": 15.7, "resistivity_times_mean_free_path_along_worst_axis_1e-16_ohm_m2": 55.6}, "structure": {"cell": {"a": 3.5, "b": 4.622, "c": 9.118}, "sites": [["Sc", "1a", 0, 0, 0], ["Sc", "1c", 0, 0, 0.5], ["Sc", "2r", 0, 0.5, 0.2351], ["Ir", "1f", 0.5, 0.5, 0], ["Al", "1h", 0.5, 0.5, 0.5], ["Al", "2s", 0.5, 0, 0.2491]], "relaxed_in": "r²SCAN", "starting_structure": "a calculated one from the Alexandria database"}, "ground_state": {"method": "r²SCAN", "program": "dft", "energy_above_hull_meV_per_atom": 41, "magnetic_order": "none"}, "notes_on_the_results": {"notes": ["The plasma frequency is 4.05 eV along a, 2.42 along b and 1.92 along c, with a root mean square of 2.94. On their own k-mesh, these sums have 0.28 states per eV and atom at the Fermi level.", "The resistivity times λ is 15.7 × 10⁻¹⁶ Ω m² along a, 37.3 along b and 55.6 along c, with a harmonic mean of 27.6."]}, "run_times": {"this_property": ["r²SCAN single point with band energies (8 atoms, 288 k-points, bands at 100 k-points): 18 s on 4 vCPUs (Intel Xeon).", "r²SCAN single point with band energies, 2 runs (8 atoms, 288 k-points): 8 s (bands at 231 k-points) and 14 s (bands at 320 k-points) on 16 vCPUs (Intel Xeon).", "BoltzTraP2, band interpolation and Boltzmann transport, 2 runs (8 atoms, 6 bands): 3 s (100 irreducible k-points) and 3 s (231 irreducible k-points) on 4 vCPUs (Intel Xeon).", "Together these used 7.5 vCPU-minutes."]}}